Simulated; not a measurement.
{"material": "ScNi₂Ga on ZnO(0001)", "family": "contacts to zinc oxide and gallium oxide", "design": {"semiconductor": "ZnO", "face": "(0001)", "contact": "ScNi2Ga"}, "name": "ScNi₂Ga on ZnO(0001)", "semiconductor": "ZnO", "semiconductor_face": "(0001)", "contact": "ScNi2Ga", "contact_structure": "relaxed from COD 1523490", "contact_space_group": "Fm-3m", "spin": "none, so any magnetic order is left out", "terminating_element": null, "segregated_element": null, "method": "Periodic cells of alternating semiconductor and contact, each with two interfaces and its own orientation of the contact, which takes the strain. The learned potential PET-MAD chose each cell's endings and arrangement. Our DFT code then relaxed all but the semiconductor's middle in r²SCAN (PAW, 480 eV). A barrier joins r²SCAN's Fermi level to the bulk's HSE06 band edges through the electrostatic potential in that middle, with spin–orbit coupling in the valence edge. It is the named face's, and the interface energy is the mean of that face's and the opposite one's. The interface energy is against the bulk semiconductor and the strained contact, whose strain energy is the learned potential's, at the chemical potentials given, which are in the middle of any range that is left free, and against the pure element for any added atoms. That with no reservoir has each cell at the potentials that favour it least, of those that the two crystals allow. A relaxation has settled once its forces are under 0.12 eV/Å and the next step promises under 0.03 eV, or once they are under 0.35 eV/Å and two steps have gained under 0.03 eV.", "check_against_measurements": {"summary": "This method failed its comparison with measurements on such contacts. Against published electron barriers of 28 contacts on ZnO and β-Ga₂O₃, it was 0.57 eV off (root mean square), and 0.28 eV too low on average. The difference between two contacts was 0.75 eV off, which is worse than the 0.25 eV of predicting none, as it makes barriers vary with the metal far more than measured ones do. Compounds and interface energies are unchecked. That comparison came before the search was made to favour stoichiometric faces, and a rerun of most of its cases was still worse than predicting none. The calculated gaps of ZnO and β-Ga₂O₃ are only 2.50 and 4.19 eV, against a measured 3.35 (as quoted in Allen's thesis, University of Canterbury, 2008) and 4.88 (as quoted by Mock et al., Physical Review B 96, 245205, 2017), so hole barriers are probably too low. So these values are this method's, and aren't known to be a real contact's.", "properties": {}}, "notes": ["on this polar face the barrier is rough, as the potential's slope in the semiconductor's middle is followed in a straight line to the face", "every interface is clean and at 0 K; the search lets the outer 3 to 4 Å of each crystal mix, which for a reactive metal can take up most or all of the contact, as that may be only 11 Å thick", "the search is short and can miss the lowest arrangement, and the barriers have no image lowering or band bending", "the k-mesh is shifted to leave out the zone's centre, so states at a band's very edge aren't sampled; a negative barrier means that the Fermi level lies in the band, and its size is rough", "VASP supplied the band edges' small steps from the k-mesh to the true extrema, and the spin–orbit shift", "in choosing the cells, any more or less O than a stoichiometric face has was priced at whichever end of the semiconductor's range of chemical potentials favours it least", "the search could add or remove outer atoms, so the element that meets the contact needn't be the one that usually ends this face"], "caution": "Some of these results are doubtful; see the notes after them.", "electron_barrier_eV": -0.71, "hole_barrier_eV": 3.21, "hse06_band_gap_eV": 2.5, "interface_energy_J_per_m2": -1.35, "interface_energy_with_no_reservoir_J_per_m2": 0.21, "values_are": "means over the cells", "cells_without_a_result": 0, "barrier_standard_error_eV": 0.27, "barrier_standard_error_is": "from the 0.27 eV by which such a contact's cells usually scatter", "chemical_potentials_against_the_elements_eV": {"Zn": -1.64, "O": -1.64, "Sc": -0.76, "Ni": -0.38, "Ga": -0.76}, "cells": [{"contact_face": "(111)", "contact_strains_percent": [1.2, 1.2], "area_angstrom2": 63.6, "formula": "Ga16Ni32O63Sc22Zn61", "electron_barrier_eV": -0.71, "hole_barrier_eV": 3.21, "interface_energy_J_per_m2": -1.35, "rough_electron_barrier_at_the_opposite_face_eV": -0.19, "depth_of_the_deepest_atom_whose_bonding_differs_from_the_bulks_angstrom": 5.1, "k_mesh": [4, 4, 1], "largest_force_eV_per_angstrom": 0.065, "relaxation_settled": true, "thickest_mixed_layer_angstrom": 3.2, "contact_atoms": 70, "contact_atoms_over_3.6_angstrom_from_the_semiconductors": 40, "structure_from_the_learned_potential": {"lattice_angstrom": [[-1.619, 8.415, 0.0], [-6.478, -5.61, 0.0], [0.846, 0.721, 39.3]], "species": ["Ni", "Ni", "Ni", "Ga", "Ga", "Ga", "Ga", "Ni", "Ni", "Ni", "Ni", "Ni", "Sc", "Sc", "Sc", "Sc", "Sc", "O", "O", "O", "O", "O", "O", "O", "Zn", "Zn", "Zn", "Zn", "Zn", "Zn", "O", "O", "O", "O", "O", "O", "O", "Zn", "Zn", "Zn", "Zn", "Zn", "Zn", "Zn", "O", "O", "O", "O", "O", "O", "O", "Zn", "Zn", "Zn", "Zn", "Zn", "Zn", "Zn", "O", "O", "O", "O", "O", "O", "O", "Zn", "Zn", "Zn", "Zn", "Zn", "Zn", "Zn", "O", "O", "O", "O", "O", "O", "O", "Zn", "Zn", "Zn", "Zn", "Zn", "Zn", "Zn", "O", "O", "O", "O", "O", "O", "O", "Zn", "Zn", "Zn", "Zn", "Zn", "Zn", "Zn", "O", "O", "O", "O", "O", "O", "O", "Zn", "Zn", "Zn", "Zn", "Zn", "Zn", "Zn", "Zn", "Zn", "Zn", "O", "O", "O", "O", "O", "O", "O", "Zn", "Zn", "Zn", "Zn", "Sc", "O", "Sc", "O", "O", "O", "O", "O", "O", "Zn", "Sc", "Zn", "Sc", "Sc", "Zn", "Zn", "Zn", "Zn", "Ni", "Ni", "Ni", "Ni", "Ni", "Ga", "Ga", "Ga", "Ga", "Ni", "Ni", "Ni", "Sc", "Sc", "Sc", "Sc", "Ni", "Ni", "Ni", "Ni", "Ga", "Ga", "Ga", "Ga", "Ni", "Ni", "Ni", "Ni", "Sc", "Sc", "Sc", "Sc", "Ni", "Ni", "Ni", "Ni", "Ga", "Ga", "Ga", "Ga", "Ni", "Ni", "Ni", "Ni", "Sc", "Sc", "Sc", "Sc"], "cartesian_positions_angstrom": [[-2.9, 0.483, -15.545], [-3.782, 4.709, -15.55], [-6.166, -2.318, -14.832], [-1.394, 5.134, -14.642], [-4.544, 2.355, -14.62], [-0.511, 0.935, -14.514], [-3.733, -1.827, -14.59], [-6.97, 1.895, -14.176], [-6.134, 4.329, -14.016], [-2.136, 2.783, -13.956], [-3.022, 7.027, -13.954], [-5.434, -0.008, -13.854], [-3.019, 0.428, -12.896], [-3.689, 4.544, -12.808], [-6.464, -2.306, -12.312], [-1.365, 6.41, -12.032], [-6.326, 3.296, -11.887], [-6.552, -0.553, -11.15], [-4.466, 3.251, -11.174], [-4.998, -3.223, -10.989], [-3.024, 5.59, -10.926], [-7.973, 2.538, -10.902], [-1.426, 2.626, -10.846], [-3.233, 0.098, -10.862], [-4.895, -0.663, -10.164], [-3.234, 2.027, -10.214], [-1.658, -0.909, -10.149], [-4.811, 4.896, -10.045], [-1.618, 4.402, -9.963], [-6.533, -4.077, -9.921], [-4.856, -0.936, -8.273], [-3.245, 1.907, -8.274], [-1.631, -0.922, -8.225], [-4.844, 4.73, -8.166], [-1.618, 4.648, -8.093], [-6.453, 1.857, -8.165], [-6.487, -3.784, -8.058], [-3.246, 0.037, -7.548], [-6.459, 0.058, -7.518], [-4.904, 2.794, -7.554], [-8.029, 2.699, -7.48], [-4.873, -2.775, -7.496], [-3.221, 5.645, -7.466], [-1.652, 2.758, -7.439], [-4.856, -2.796, -5.556], [-6.469, -0.01, -5.556], [-3.247, 0.01, -5.6], [-4.851, 2.818, -5.579], [-0.007, -0.011, -5.529], [-1.627, 2.799, -5.513], [-3.238, 5.622, -5.535], [-6.47, -3.75, -4.891], [-1.611, 4.681, -4.888], [-4.854, -0.93, -4.889], [-6.464, 1.868, -4.899], [-1.636, -0.918, -4.885], [-3.261, 1.869, -4.887], [-4.859, 4.67, -4.893], [-6.478, -3.74, -2.929], [-1.619, 4.675, -2.929], [-4.858, -0.935, -2.929], [-6.478, 1.87, -2.929], [-1.619, -0.935, -2.929], [-3.239, 1.87, -2.929], [-4.858, 4.675, -2.929], [-4.858, -2.805, -2.296], [-6.478, 0.0, -2.296], [-3.239, 0.0, -2.296], [-4.858, 2.805, -2.296], [0.0, 0.0, -2.296], [-1.619, 2.805, -2.296], [-3.239, 5.61, -2.296], [-4.858, -2.805, -0.316], [-6.478, 0.0, -0.316], [-3.239, 0.0, -0.316], [-4.858, 2.805, -0.316], [0.0, 0.0, -0.316], [-1.619, 2.805, -0.316], [-3.239, 5.61, -0.316], [-6.478, -3.74, 0.316], [-1.619, 4.675, 0.316], [-4.858, -0.935, 0.316], [-6.478, 1.87, 0.316], [-1.619, -0.935, 0.316], [-3.239, 1.87, 0.316], [-4.858, 4.675, 0.316], [-6.478, -3.74, 2.296], [-1.619, 4.675, 2.296], [-4.858, -0.935, 2.296], [-6.478, 1.87, 2.296], [-1.619, -0.935, 2.296], [-3.239, 1.87, 2.296], [-4.858, 4.675, 2.296], [-4.858, -2.805, 2.929], [-6.478, 0.0, 2.929], [-3.239, 0.0, 2.929], [-4.858, 2.805, 2.929], [0.0, 0.0, 2.929], [-1.619, 2.805, 2.929], [-3.239, 5.61, 2.929], [-4.824, -2.804, 4.933], [-6.482, -0.026, 4.941], [-3.288, 0.019, 4.896], [-4.902, 2.807, 4.941], [0.006, 0.009, 4.905], [-1.609, 2.777, 4.952], [-3.221, 5.641, 4.971], [-6.423, -3.745, 5.51], [-1.597, 4.64, 5.531], [-4.87, -0.95, 5.569], [-6.512, 1.834, 5.538], [-1.641, -0.757, 5.577], [-3.279, 1.881, 5.48], [-4.859, 4.656, 5.507], [-3.309, 6.104, 7.337], [-1.549, 2.571, 7.884], [-4.926, 2.746, 8.088], [-6.522, 1.812, 7.544], [-6.337, -3.843, 7.521], [-4.865, -1.004, 7.577], [-3.293, 1.81, 7.491], [-1.688, 4.535, 7.61], [-4.668, 4.687, 7.645], [-1.055, -2.026, 9.169], [-8.244, 2.634, 8.059], [-3.104, -0.13, 7.911], [-6.512, -0.063, 8.236], [-4.762, -2.869, 8.227], [-2.915, 4.475, 9.528], [-6.476, -5.438, 10.079], [-1.572, -1.078, 10.799], [-3.174, -0.079, 9.994], [-6.308, 0.166, 10.167], [-1.78, 2.757, 9.991], [-3.463, 5.365, 11.361], [-4.823, -2.921, 10.258], [-4.531, 3.161, 10.099], [-6.457, 2.028, 10.935], [-6.618, -3.64, 10.895], [-4.79, -0.992, 10.921], [-3.331, 1.712, 10.929], [-5.199, 4.584, 11.761], [-0.457, 5.347, 12.094], [0.043, -0.678, 13.036], [-1.405, 3.223, 13.048], [-4.371, 0.306, 13.096], [-5.376, -1.921, 13.181], [-5.683, 2.343, 13.23], [-1.888, 0.833, 13.098], [-2.652, 5.411, 13.311], [-3.695, -3.547, 14.258], [-2.773, -1.292, 14.22], [-6.132, -3.996, 14.236], [-3.652, 3.071, 14.308], [-6.945, 0.259, 14.58], [-0.578, -0.673, 15.304], [-4.612, 0.862, 15.369], [-1.286, 3.623, 15.384], [-3.008, 5.376, 16.006], [-6.127, 2.742, 15.935], [-2.114, 1.198, 15.966], [-5.21, -1.702, 15.896], [-6.212, -3.919, 16.875], [-2.894, -1.095, 16.927], [-6.922, 0.267, 16.954], [-3.707, 3.03, 16.944], [-0.464, -0.689, 17.762], [-3.703, -3.477, 17.796], [-1.28, 3.552, 17.796], [-4.52, 0.723, 17.807], [-2.904, 5.398, 18.633], [-6.131, 2.598, 18.526], [-2.083, 1.199, 18.606], [-5.302, -1.615, 18.501], [-3.708, 3.061, 19.5], [-6.931, 0.258, 19.486], [-2.898, -1.14, 19.498], [-6.125, -3.944, 19.434], [-0.463, -0.667, 20.327], [-3.715, -3.476, 20.389], [-1.268, 3.526, 20.34], [-4.504, 0.722, 20.434], [-2.903, 5.404, 21.207], [-6.12, 2.591, 21.13], [-2.092, 1.187, 21.208], [-5.305, -1.601, 21.17], [-3.651, 3.06, 22.086], [-6.963, 0.239, 22.002], [-2.86, -1.131, 22.093], [-6.155, -3.937, 21.92], [-4.592, 0.745, 23.021], [-1.194, 3.543, 22.924], [-3.786, -3.536, 22.919], [-0.351, -0.641, 22.914]]}, "structure_relaxed_in_r2scan": {"lattice_angstrom": [[-1.619, 8.415, 0.0], [-6.478, -5.61, 0.0], [0.827, 0.718, 39.292]], "species": ["Ni", "Ni", "Ni", "Ga", "Ga", "Ga", "Ga", "Ni", "Ni", "Ni", "Ni", "Ni", "Sc", "Sc", "Sc", "Sc", "Sc", "O", "O", "O", "O", "O", "O", "O", "Zn", "Zn", "Zn", "Zn", "Zn", "Zn", "O", "O", "O", "O", "O", "O", "O", "Zn", "Zn", "Zn", "Zn", "Zn", "Zn", "Zn", "O", "O", "O", "O", "O", "O", "O", "Zn", "Zn", "Zn", "Zn", "Zn", "Zn", "Zn", "O", "O", "O", "O", "O", "O", "O", "Zn", "Zn", "Zn", "Zn", "Zn", "Zn", "Zn", "O", "O", "O", "O", "O", "O", "O", "Zn", "Zn", "Zn", "Zn", "Zn", "Zn", "Zn", "O", "O", "O", "O", "O", "O", "O", "Zn", "Zn", "Zn", "Zn", "Zn", "Zn", "Zn", "O", "O", "O", "O", "O", "O", "O", "Zn", "Zn", "Zn", "Zn", "Zn", "Zn", "Zn", "Zn", "Zn", "Zn", "O", "O", "O", "O", "O", "O", "O", "Zn", "Zn", "Zn", "Zn", "Sc", "O", "Sc", "O", "O", "O", "O", "O", "O", "Zn", "Sc", "Zn", "Sc", "Sc", "Zn", "Zn", "Zn", "Zn", "Ni", "Ni", "Ni", "Ni", "Ni", "Ga", "Ga", "Ga", "Ga", "Ni", "Ni", "Ni", "Sc", "Sc", "Sc", "Sc", "Ni", "Ni", "Ni", "Ni", "Ga", "Ga", "Ga", "Ga", "Ni", "Ni", "Ni", "Ni", "Sc", "Sc", "Sc", "Sc", "Ni", "Ni", "Ni", "Ni", "Ga", "Ga", "Ga", "Ga", "Ni", "Ni", "Ni", "Ni", "Sc", "Sc", "Sc", "Sc"], "cartesian_positions_angstrom": [[-2.882, 0.468, -15.539], [-3.782, 4.696, -15.541], [-6.146, -2.346, -14.865], [-1.397, 5.099, -14.615], [-4.535, 2.345, -14.604], [-0.507, 0.924, -14.538], [-3.735, -1.84, -14.572], [-6.976, 1.894, -14.204], [-6.128, 4.319, -14.002], [-2.139, 2.766, -13.942], [-3.02, 7.009, -13.957], [-5.47, -0.009, -13.799], [-3.023, 0.382, -12.907], [-3.684, 4.54, -12.792], [-6.473, -2.295, -12.316], [-1.354, 6.424, -12.04], [-6.337, 3.322, -11.872], [-6.548, -0.549, -11.132], [-4.468, 3.289, -11.159], [-5.021, -3.205, -10.964], [-3.018, 5.594, -10.926], [-7.976, 2.546, -10.902], [-1.439, 2.635, -10.827], [-3.244, 0.098, -10.864], [-4.885, -0.698, -10.168], [-3.248, 2.02, -10.236], [-1.652, -0.911, -10.167], [-4.806, 4.928, -10.05], [-1.615, 4.415, -9.971], [-6.55, -4.061, -9.922], [-4.858, -0.941, -8.269], [-3.25, 1.905, -8.279], [-1.635, -0.925, -8.233], [-4.85, 4.73, -8.167], [-1.619, 4.645, -8.095], [-6.456, 1.856, -8.146], [-6.493, -3.791, -8.052], [-3.248, 0.037, -7.563], [-6.458, 0.049, -7.526], [-4.901, 2.798, -7.562], [-8.039, 2.697, -7.485], [-4.879, -2.782, -7.502], [-3.224, 5.644, -7.478], [-1.658, 2.758, -7.449], [-4.858, -2.797, -5.549], [-6.47, -0.011, -5.548], [-3.248, 0.01, -5.6], [-4.852, 2.818, -5.572], [-0.009, -0.014, -5.52], [-1.63, 2.797, -5.51], [-3.239, 5.622, -5.534], [-6.473, -3.75, -4.901], [-1.613, 4.681, -4.898], [-4.854, -0.929, -4.899], [-6.465, 1.867, -4.911], [-1.639, -0.919, -4.895], [-3.262, 1.868, -4.896], [-4.859, 4.672, -4.902], [-6.478, -3.74, -2.929], [-1.619, 4.675, -2.929], [-4.858, -0.935, -2.929], [-6.478, 1.87, -2.929], [-1.619, -0.935, -2.929], [-3.239, 1.87, -2.929], [-4.858, 4.675, -2.929], [-4.858, -2.805, -2.296], [-6.478, 0.0, -2.296], [-3.239, 0.0, -2.296], [-4.858, 2.805, -2.296], [0.0, 0.0, -2.296], [-1.619, 2.805, -2.296], [-3.239, 5.61, -2.296], [-4.858, -2.805, -0.316], [-6.478, 0.0, -0.316], [-3.239, 0.0, -0.316], [-4.858, 2.805, -0.316], [0.0, 0.0, -0.316], [-1.619, 2.805, -0.316], [-3.239, 5.61, -0.316], [-6.478, -3.74, 0.316], [-1.619, 4.675, 0.316], [-4.858, -0.935, 0.316], [-6.478, 1.87, 0.316], [-1.619, -0.935, 0.316], [-3.239, 1.87, 0.316], [-4.858, 4.675, 0.316], [-6.478, -3.74, 2.296], [-1.619, 4.675, 2.296], [-4.858, -0.935, 2.296], [-6.478, 1.87, 2.296], [-1.619, -0.935, 2.296], [-3.239, 1.87, 2.296], [-4.858, 4.675, 2.296], [-4.858, -2.805, 2.929], [-6.478, 0.0, 2.929], [-3.239, 0.0, 2.929], [-4.858, 2.805, 2.929], [0.0, 0.0, 2.929], [-1.619, 2.805, 2.929], [-3.239, 5.61, 2.929], [-4.908, -2.817, 4.896], [-6.51, -0.009, 4.954], [-3.287, -0.009, 4.891], [-4.911, 2.78, 4.904], [-0.043, -0.049, 4.916], [-1.635, 2.784, 4.944], [-3.244, 5.617, 4.941], [-6.483, -3.795, 5.518], [-1.636, 4.649, 5.553], [-4.89, -0.965, 5.53], [-6.513, 1.862, 5.583], [-1.679, -0.859, 5.673], [-3.29, 1.86, 5.488], [-4.906, 4.656, 5.432], [-3.412, 5.959, 7.512], [-1.606, 2.622, 7.951], [-4.782, 2.893, 8.172], [-6.421, 1.875, 7.606], [-6.456, -3.93, 7.509], [-4.903, -1.047, 7.533], [-3.299, 1.778, 7.482], [-1.703, 4.591, 7.633], [-4.88, 4.685, 7.414], [-1.091, -1.871, 9.196], [-8.174, 2.589, 8.2], [-3.146, -0.166, 7.884], [-6.455, -0.026, 8.113], [-4.876, -2.927, 8.18], [-2.176, 4.758, 9.981], [-6.427, -5.445, 10.164], [-1.67, -0.857, 10.865], [-3.294, 0.021, 9.929], [-6.666, -0.078, 10.1], [-1.542, 2.703, 9.979], [-3.327, 5.631, 11.496], [-4.756, -2.95, 10.184], [-4.058, 3.522, 10.002], [-6.528, 1.897, 10.94], [-6.504, -3.651, 11.046], [-4.855, -1.02, 10.834], [-3.272, 1.861, 10.871], [-5.009, 4.588, 11.569], [-0.215, 5.397, 12.341], [0.155, -0.609, 13.145], [-1.368, 3.264, 13.067], [-4.199, 0.212, 12.994], [-5.239, -2.009, 13.117], [-5.514, 2.229, 13.047], [-1.829, 0.839, 13.079], [-2.576, 5.426, 13.34], [-3.704, -3.581, 14.17], [-2.746, -1.297, 14.29], [-6.191, -3.922, 14.299], [-3.63, 3.083, 14.274], [-7.004, 0.312, 14.693], [-0.623, -0.648, 15.362], [-4.6, 0.856, 15.26], [-1.33, 3.652, 15.396], [-3.068, 5.378, 16.047], [-6.115, 2.784, 15.868], [-2.144, 1.233, 16.012], [-5.183, -1.691, 15.873], [-6.231, -3.895, 16.833], [-2.899, -1.04, 16.949], [-6.922, 0.296, 16.995], [-3.749, 3.042, 16.928], [-0.465, -0.696, 17.78], [-3.712, -3.48, 17.81], [-1.285, 3.558, 17.807], [-4.535, 0.723, 17.772], [-2.904, 5.357, 18.674], [-6.125, 2.576, 18.471], [-2.084, 1.174, 18.65], [-5.296, -1.618, 18.467], [-3.713, 3.035, 19.513], [-6.917, 0.254, 19.5], [-2.912, -1.146, 19.527], [-6.12, -3.947, 19.409], [-0.46, -0.649, 20.316], [-3.718, -3.485, 20.383], [-1.251, 3.522, 20.339], [-4.504, 0.716, 20.508], [-2.922, 5.392, 21.224], [-6.121, 2.587, 21.116], [-2.094, 1.168, 21.228], [-5.303, -1.617, 21.187], [-3.654, 3.009, 22.098], [-6.967, 0.213, 21.996], [-2.893, -1.152, 22.133], [-6.157, -3.961, 21.882], [-4.631, 0.738, 23.072], [-1.187, 3.525, 22.934], [-3.818, -3.58, 22.914], [-0.326, -0.653, 22.91]]}}], "notes_on_the_results": {"notes": ["in cell 1 one or more of the contact's atoms have at least four O neighbours, as in their oxide, which the mixed layer's thickness can miss; the barrier is that of this reacted interface", "at electron barriers under 0.37 eV the Fermi level is inside r²SCAN's own conduction band, whose electrons may hold the barrier up", "in its cell the two crystals have mixed, so the interface isn't abrupt: the barrier there is that of the mixed layer found, and not of the contact's own crystal and face, and the interface energy includes the heat of that reaction, as far as this thin cell and short search let it go", "the search could add or remove atoms at the chemical potentials given, as if from a reservoir, and the interface energy includes what that gained; had the two crystals been their only source, with pure elements left over, the same cells would give 0.21 J/m², or less if those elements reacted in turn"]}, "run_times": ["structure search with the learned potential PET-MAD (194 atoms): 1,094 s on 16 vCPUs (AMD EPYC).", "r²SCAN relaxation in our DFT code (194 atoms): 360 s on 16 vCPUs (Intel Xeon).", "r²SCAN single point in our DFT code (194 atoms): 361 s on 60 vCPUs (AMD EPYC)."]}